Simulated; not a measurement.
{"formula": "MnO", "space_group": "Fm-3m", "property": "pair of antisites", "of": {"defect": "Mn and O on each other's sites", "ends_as": "another defect, in which an exchanged atom lies far from the site that it was given", "charge": 0}, "method": {"name": "r²SCAN+U (U = 1.7 eV on Mn) supercell, relaxed in a fixed cell", "program": "dft", "known_error": "It wasn't checked against measurement; in our tests larger cells changed it by up to 0.52 eV, and may change it by more where the two atoms aren't neighbours or leave their sites."}, "notes": ["Two nearby atoms of unlike elements, from among Mn and O, were exchanged in an antiferromagnetic supercell of 100 atoms that repeats every 10.4 Å, and all atoms were relaxed in the fixed cell.", "Only the neutral defect was calculated, though in a crystal with a gap a charged one may cost less.", "The remaining notes are on the crystal's structure and ground state.", "In our tests on oxides of divalent Mn or Ni, the gap in r²SCAN with a U was mostly too narrow, by up to 1.8 eV.", "r²SCAN+U can choose the wrong magnetic order, or give one to a crystal that really has none."], "caution": "Some of these results are doubtful; see the notes after them.", "values": {"energy_to_exchange_two_nearby_atoms_eV": 11.2}, "structure": {"cell": {"a": 4.442}, "sites": [["Mn", "4a", 0, 0, 0], ["O", "4b", 0.5, 0.5, 0.5]], "relaxed_in": "r²SCAN+U (U = 1.7 eV on Mn)", "starting_structure": "a measured one from the Crystallography Open Database"}, "ground_state": {"method": "r²SCAN+U", "program": "dft", "energy_above_hull_meV_per_atom": 0, "magnetic_order": "antiferromagnetic"}, "notes_on_the_results": {"notes": ["The cheapest pair that stays exchanged is Mn–O (3.79 Å), whose exchange takes 11.20 eV.", "The exchanged O ends 1.2 Å and the exchanged Mn ends 1.4 Å from the site that it was given, so the energy is that of what the swap turns into, and not of a plain pair of antisites. The distances that shorten by 0.4 Å or more, to under 3.6 Å, are 1 Mn–Mn from 3.79 to 2.67 Å, 6 Mn–O from 3.12 to 2.03 Å, 3 Mn–O from 3.86 to 3.33 Å and 1 O–O from 3.79 to 2.69 Å. In all, 1 O and 1 Mn move by 1.2 to 1.4 Å.", "The exchanged atoms' moments: O −0.4 μB, against +0.0 on its own site; Mn +3.7 μB, against −4.3 on its own site. Each is counted in a sphere whose size follows the atom's shortest bond, so part of a change can come from that. It has a net moment of 8.00 μB. The crystal's gap in r²SCAN+U is 2.09 eV, and the swap leaves 5.0 electrons in it, about 0.5 eV above the valence band (from 0.4 to 0.8 eV in this cell), and 2.0 empty states in it, about 1.4 eV above the valence band. Further filled levels lie up to about 0.3 eV above the valence band.", "With a U, electrons can settle in several states. Those beside the swap weren't fully searched, and no start moved an electron between atoms, so a lower state may have been missed.", "A learned potential (PET-OMat) gave DFT its first guess, and found no other low minimum by pushing the atoms around this pair, leaving aside any in which it goes back. Mn–O (2.22 Å) doesn't count, since on relaxing one of the two atoms goes back to its own site. But the exchange of Mn–O (2.22 Å) then leaves another defect, with an atom of O 1.6 Å from the nearest O site. That takes only about 5.9 eV, on the relaxation's k-points and with no further check, so the crystal may disorder more easily than its swap suggests. A further pair was relaxed only with that potential, which can't rule out Mn–O (3.86 Å). The relaxation kept any symmetry that the pair has, which may be all that stops its atoms from going back.", "The remaining notes are on the crystal's structure and ground state.", "The lowest calculated mixture of competing phases rests on the fitted energy of Mn, with which that metal's compounds are usually off by 0.1 eV for each of its atoms, and seldom by over 0.3. Alloys and other metal-rich compounds of Mn are left out in r²SCAN+U, and one of them might lower the mixture.", "In its magnetic order, a distortion strains the crystal by up to 1.4%, which is averaged out in the structure that is given."]}, "run_times": {"this_property": ["The learned potential PET-OMat, relaxations of a supercell with an antisite pair, 2 runs (100 atoms): 61 s (1 defect position) and 1.7 min (2 defect positions) on 16 vCPUs (AMD EPYC).", "r²SCAN+U relaxation in a fixed cell, 4 runs (100 atoms, 2×2×2 k-mesh, spin-polarised): from 47 s (5 steps) to 3.0 min (19 steps) on 16 vCPUs, summing to 7.3 min.", "r²SCAN+U single point, 3 runs (100 atoms, spin-polarised): from 34 s (2×2×2 k-mesh) to 4.2 min (3×3×3 k-mesh) on 16 vCPUs (Intel Xeon), summing to 5.9 min.", "r²SCAN+U single point, 2 runs (4 atoms, spin-polarised): 5 s (200 k-points) and 7 s (675 k-points) on 4 vCPUs (Intel Xeon).", "Together these used 4.3 vCPU-hours.", "Its runs, timed or not, include those on the perfect crystal."]}}